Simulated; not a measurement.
{"formula": "Er", "space_group": "P6_3/mmc", "property": "relaxed structure and ground state", "method": {"name": "optB88-vdW", "program": "VASP 6.6.1", "in_general": "The crystal is relaxed with density functional theory in VASP, a plane-wave PAW code, using optB88-vdW, a nonlocal van der Waals functional, with spin. DFT starts from a learned potential's guess (PET-MAD or PET-OMat) where that lies near the starting structure, and from the starting structure too where the guess goes far. A few collinear magnetic orders are tried wherever a moment survives, and the relaxation keeps the starting symmetry unless such an order lowers it. All this is at 0 K, for perfectly ordered crystals, without zero-point energy, spin–orbit coupling or a Hubbard U. VASP gives the energies, forces and stresses, and our own optimiser moves the atoms and the cell, with the stress corrected for the finite cutoff.", "caveats": ["Holding 4f in the core can leave false steps in formation energy against La and Lu, which keep it in the valence. We haven't measured them in optB88-vdW. A frozen 4f shell overstates the lanthanides' contraction. In our r²SCAN tests against measured cells, insulators' volumes were typically 2% too large with Pr or Nd and 1 to 2% too small with Dy to Tm, against 0.5% too large with Y, La or Lu.", "Our PAW files hold the 4f electrons of Er in the core, as those of a trivalent ion, so its 4f moments and levels are left out unless a method treats that shell by name."]}, "notes": ["Er is calculated as trivalent, with its 4f electrons held in the core, so their moment and levels are left out.", "Holding 4f in the core can leave false steps in formation energy against La and Lu, which keep it in the valence. We haven't measured them in optB88-vdW. A frozen 4f shell overstates the lanthanides' contraction. In our r²SCAN tests against measured cells, insulators' volumes were typically 2% too large with Pr or Nd and 1 to 2% too small with Dy to Tm, against 0.5% too large with Y, La or Lu."], "values": {"volume_Å3_per_atom": 29.88, "density_g_per_cm3": 9.29, "formation_energy_eV_per_atom": 0.0, "band_gap_eV": 0.0, "magnetic_order_without_4f_moments": "none"}, "structure": {"cell": {"a": 3.544, "c": 5.494}, "sites": [["Er", "2c", "1/3", "2/3", 0.25]], "relaxed_in": "optB88-vdW", "starting_structure": "a measured one from the Crystallography Open Database", "before_relaxation": {"space_group": "P6_3/mmc", "cell": {"a": 3.559, "c": 5.587}, "sites": [["Er", "2c", "1/3", "2/3", 0.25]]}}, "measured": ["Measured at an unlisted temperature: a = 3.559 Å and c = 5.587 Å (Spedding et al., Acta Crystallographica, 1956; COD 9010995). The relaxed volume is 2.5% smaller."], "notes_on_the_results": {"notes": ["Relaxed Er: space group P6_3/mmc, 2 atoms in the primitive cell, 29.88 Å³ per atom, 9.29 g/cm³", "Neighbours: Er has 12 Er (6 at 3.43 and 6 at 3.54 Å) [anticuboctahedron].", "Formation energy: 0.000 eV per atom, from hcp Er (space group P6_3/mmc).", "Magnetism: no moments. No lower state came from starting with parallel or opposed spins. Er's 4f moment is left out, since its 4f electrons are held in the core.", "Band gap (optB88-vdW): none, so it is a metal. The density of states at the Fermi level, averaged over about 0.1 eV, is 1.70 per eV per atom."]}, "run_times": {"this_calculation": ["VASP, optB88-vdW single point, 7 runs (light settings): from 11 s (2 atoms, 756 k-points) to 60 s (4 atoms, 378 k-points, spin-polarised) on 16 vCPUs, summing to 3.5 min.", "The learned potential PET-OMat, finite-difference Hessian to precondition DFT's relaxation, 2 runs (2 atoms): 8 to 9 s each on 4 vCPUs (Intel Xeon).", "VASP, optB88-vdW relaxation, 2 runs (2 atoms, 3 steps): 29 s (847 k-points) and 80 s (2,250 k-points) on 16 vCPUs.", "VASP, optB88-vdW single point with band energies (2 atoms, 847 k-points, bands at 174 k-points): 23 s on 16 vCPUs (AMD EPYC).", "Together these used 93 vCPU-minutes."]}}